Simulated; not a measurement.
{"material": "BiAl₀.₇₅Y₀.₂₅O₃/LaScO₃ on KNb₀.₅Sb₀.₅O₃(001)", "family": "junctions of perovskite oxides", "design": {"substrate": "KNb0.5Sb0.5O3", "face": "001", "first": "BiAl0.75Y0.25O3", "second": "LaScO3"}, "junction": "BiAl₀.₇₅Y₀.₂₅O₃/LaScO₃ on KNb₀.₅Sb₀.₅O₃(001)", "structure": "perovskite", "substrate": "KNb₀.₅Sb₀.₅O₃", "face": "(001)", "method": {"program": "dft", "version": "0.2.0 for most permittivities and relaxations of superlattices", "settings": "PAW at 520 eV. Each layer is relaxed in r²SCAN as a strained bulk crystal. Its band edges are those of a dielectric-dependent hybrid, which is PBE0 with its share of exact exchange set once to the inverse of the layer's electronic permittivity in r²SCAN. r²SCAN adds the shifts from a finer k-mesh and from spin–orbit coupling. The potentials at the atoms of an r²SCAN superlattice line up the two layers, whose middles are held while the interfaces relax, and the barriers are the mean of its two interfaces'."}, "check_against_measurements": {"summary": "The barrier for holes was compared with five measured junctions (Schafranek et al., 2011; Treske et al., 2015; Baniecki et al., 2017; Kim et al., 2019; Hoffmann et al., 2026), which are too few for a verdict. Two of the five are photoemission values that their authors think 0.3 and 0.4 eV too small, and two more junctions were left out since laboratories disagree. Its mean error was 0.58 eV in a value, more than the measured values' mean size of 0.34 eV, and 0.43 eV in a change between two junctions, which beats predicting no change (0.73 eV) only through one of the five. Two barriers calculated as 1.1 eV were measured as 0.16 and 0.30 eV, and one calculated as −0.54 eV as 0.15 eV. HSE06, which hadn't been chosen beforehand, did better on the same five, with 0.37 eV in a value and 0.16 eV in a change. The barrier for electrons did worse than predicting no change, with a mean error of 1.2 eV on six junctions, whose values were derived from valence offsets and gaps, or from tunnelling fits that their authors call underestimates (Kim et al., 2017 and 2019; Cho et al., 2021). Alloys and the gaps are unchecked.", "properties": {"barrier for holes": {"bar": "missed, with too few cases, an error in a change of 0.43 eV, against a bar of 0.35 and 0.73 for predicting no change, and an error in a value of 0.58 eV, against a bar of 0.17", "least_change_taken_as_resolved": "0.75 eV"}}, "failed": {"barrier for electrons": "an error in a change of 0.83 eV, against a bar of 0.13 and 0.27 for predicting no change"}}, "warnings": "An alloy is one small ordered cell, the interfaces are undoped, and the atoms don't vibrate. Whether a layer could be grown, or would relax its strain, separate or take another structure, is untested. Each bulk layer keeps a centre of inversion, so a ferroelectric is calculated unpolarised. The superlattice's free planes can polarise. In five junctions with a titanate, barring their moves in the plane changed the r²SCAN line-up by up to 0.05 eV. Relaxed in the DFT code's r²SCAN, eleven alloys' lattice constants lay from 0.1% below to 0.8% above the interpolated ones, so an alloy's strains can be out by that much. Two B cations in equal amounts are in rock-salt order, whose gap may be far from a random alloy's. The layers share an AO plane at one interface and a BO₂ plane at the other, and the barriers are the mean of the two. Those planes leave no charge even where the cations' valences differ, so any electron gas is left out.", "definitions": "The barrier for electrons is the second layer's conduction edge less the first's, and that for holes is the first's valence edge less the second's. Of the four methods, the last is the result, and the only one that the check against measurements speaks of. The substrate only sets the lattice in the plane. Strain is positive under tension, against a lattice that in an alloy is interpolated linearly between calculated ones.", "barriers_from_the_first_layer_into_the_second_eV": {"r²SCAN": {"electrons": 1.27, "holes": 0.225}, "HSE06": {"electrons": 1.814, "holes": 0.35}, "dielectric-dependent hybrid": {"electrons": 1.84, "holes": 0.496}, "that hybrid with spin–orbit coupling": {"electrons": 2.277, "holes": 0.44}}, "calculated_alignment": "straddling (type I)", "layers": [{"material": "BiAl₀.₇₅Y₀.₂₅O₃", "is_an_ordered_model_of_an_alloy": true, "strains_along_the_cell_vectors_in_the_plane_percent": [2.25, 2.25], "principal_strains_in_the_plane_percent": [2.25, 2.25], "strain_along_the_growth_percent": 0.29, "mean_bonds_A": {"Al–O": 1.961, "Y–O": 2.225}, "mean_B_O_B_angles_degrees": {"in the plane": 155.5, "across the plane": 154.1}, "electronic_permittivity_r2scan": 5.44, "share_of_exact_exchange": 0.184, "orbitals_of_the_edges_r2scan": {"valence": {"O 2p": 0.879, "Bi 6s": 0.089, "Bi 6p": 0.024}, "conduction": {"O 2s": 0.122, "O 2p": 0.146, "Y 5s": 0.015, "Y 4d": 0.049, "Bi 6s": 0.009, "Bi 6p": 0.654}}, "gap_eV": {"r²SCAN": 2.989, "HSE06": 3.654, "dielectric-dependent hybrid": 3.868, "that hybrid with spin–orbit coupling": 3.488}, "structure_before_relaxing_A": {"symbols": ["O", "O", "O", "O", "O", "O", "O", "O", "O", "O", "O", "O", "Al", "Al", "Al", "Y", "Bi", "Bi", "Bi", "Bi"], "cell": [[5.629, 0.0, 0.0], [0.0, 5.629, 0.0], [0.0, 0.0, 7.681646]], "positions": [[1.266525, 1.547975, -0.192047], [4.081025, 1.266525, 0.192047], [1.547975, 4.362475, -0.192047], [4.362475, 4.081025, 0.192047], [0.281441, 0.0, 1.920411], [2.533059, 2.8145, 1.920411], [1.547975, 1.266525, 4.03287], [4.362475, 1.547975, 3.648776], [1.266525, 4.081025, 4.03287], [4.081025, 4.362475, 3.648776], [-0.281441, 0.0, 5.761234], [3.095941, 2.8145, 5.761234], [0.0, 0.0, 0.0], [2.8145, 2.8145, 0.0], [0.0, 0.0, 3.840823], [2.8145, 2.8145, 3.840823], [2.8145, 0.0, 1.920411], [0.0, 2.8145, 1.920411], [2.8145, 0.0, 5.761234], [0.0, 2.8145, 5.761234]]}, "structure_after_relaxing_A": {"symbols": ["O", "O", "O", "O", "O", "O", "O", "O", "O", "O", "O", "O", "Al", "Al", "Al", "Y", "Bi", "Bi", "Bi", "Bi"], "cell": [[5.629, 0.0, 0.0], [0.0, 5.629, 0.0], [0.013471, -0.281655, 7.807196]], "positions": [[1.40286, 1.156563, 7.507548], [4.080755, 1.219159, 0.275042], [1.561716, 4.128186, 7.532153], [4.239611, 4.190782, 0.299647], [0.3816, -0.230363, 1.892282], [2.386495, 2.965653, 1.758571], [1.515425, 0.909185, 4.358606], [4.697916, 1.483884, 3.780487], [0.944554, 3.863461, 4.026709], [4.127045, 4.43816, 3.44859], [5.260871, -0.051292, 5.914913], [3.255976, 2.381692, 6.048625], [0.0, -0.0, 0.0], [2.8145, 2.8145, 0.0], [0.006735, -0.140828, 3.903598], [2.821235, 2.673672, 3.903598], [2.894588, -0.244181, 1.695738], [0.051686, 3.159334, 2.035079], [2.747883, -0.037474, 6.111457], [-0.038215, 2.18801, 5.772116]]}}, {"material": "LaScO₃", "is_an_ordered_model_of_an_alloy": false, "strains_along_the_cell_vectors_in_the_plane_percent": [-1.81, -1.81], "principal_strains_in_the_plane_percent": [-1.81, -1.81], "strain_along_the_growth_percent": 1.46, "mean_bonds_A": {"Sc–O": 2.088}, "mean_B_O_B_angles_degrees": {"in the plane": 148.5, "across the plane": 150.1}, "electronic_permittivity_r2scan": 4.65, "share_of_exact_exchange": 0.215, "orbitals_of_the_edges_r2scan": {"valence": {"O 2p": 0.959, "La 5p": 0.011, "La 5d": 0.019, "La 4f": 0.006}, "conduction": {"O 2p": 0.026, "Sc 3d": 0.632, "La 5d": 0.109, "La 4f": 0.232}}, "gap_eV": {"r²SCAN": 4.484, "HSE06": 5.818, "dielectric-dependent hybrid": 6.205, "that hybrid with spin–orbit coupling": 6.204}, "structure_before_relaxing_A": {"symbols": ["O", "O", "O", "O", "O", "O", "O", "O", "O", "O", "O", "O", "Sc", "Sc", "Sc", "Sc", "La", "La", "La", "La"], "cell": [[5.629, 0.0, 0.0], [0.0, 5.629, 0.0], [0.0, 0.0, 8.19654]], "positions": [[1.266525, 1.547975, -0.204931], [4.081025, 1.266525, 0.204931], [1.547975, 4.362475, -0.204931], [4.362475, 4.081025, 0.204931], [0.281426, 0.0, 2.049135], [2.533074, 2.8145, 2.049135], [1.266525, 1.547975, 4.303201], [4.081025, 1.266525, 3.893339], [1.547975, 4.362475, 4.303201], [4.362475, 4.081025, 3.893339], [-0.281426, 0.0, 6.147405], [3.095926, 2.8145, 6.147405], [0.0, 0.0, 0.0], [2.8145, 2.8145, 0.0], [0.0, 0.0, 4.09827], [2.8145, 2.8145, 4.09827], [2.8145, 0.0, 2.049135], [0.0, 2.8145, 2.049135], [2.8145, 0.0, 6.147405], [0.0, 2.8145, 6.147405]]}, "structure_after_relaxing_A": {"symbols": ["O", "O", "O", "O", "O", "O", "O", "O", "O", "O", "O", "O", "Sc", "Sc", "Sc", "Sc", "La", "La", "La", "La"], "cell": [[5.629, 0.0, 0.0], [0.0, 5.629, 0.0], [0.0, 0.0, 8.225037]], "positions": [[1.150043, 1.668054, 7.799142], [3.964543, 1.146446, 0.425895], [1.664457, 4.482554, 7.799142], [4.478957, 3.960946, 0.425895], [0.529663, 0.147835, 2.056259], [2.284837, 2.962335, 2.056259], [1.150043, 1.668054, 4.538413], [3.964543, 1.146446, 3.686623], [1.664457, 4.482554, 4.538413], [4.478957, 3.960946, 3.686623], [5.099337, -0.147835, 6.168778], [3.344163, 2.666665, 6.168778], [-0.0, -0.0, 0.0], [2.8145, 2.8145, 0.0], [0.0, -0.0, 4.112518], [2.8145, 2.8145, 4.112518], [2.875013, -0.214932, 2.056259], [-0.060513, 2.599568, 2.056259], [2.753987, 0.214932, 6.168778], [0.060513, 3.029432, 6.168778]]}}], "superlattice": {"thicknesses_A": {"BiAl₀.₇₅Y₀.₂₅O₃": 21.5, "LaScO₃": 26.7}, "atoms_held": [1, 3, 6, 8, 11, 14, 17, 20, 23, 26, 29, 31, 34, 36, 39, 42, 45, 48, 51, 53, 56, 59, 63, 66, 70, 73, 76, 79, 82, 85, 89, 92, 95, 98, 102, 105, 108, 111, 115, 118], "structure_before_relaxing_A": {"symbols": ["O", "O", "O", "O", "O", "O", "O", "O", "O", "O", "O", "O", "O", "O", "O", "O", "O", "O", "O", "O", "O", "O", "O", "O", "O", "O", "O", "O", "O", "O", "O", "O", "O", "Al", "Al", "Al", "Al", "Al", "Al", "Al", "Al", "Y", "Y", "Y", "Bi", "Bi", "Bi", "Bi", "Bi", "Bi", "Bi", "Bi", "Bi", "Bi", "Bi", "O", "O", "O", "O", "O", "O", "O", "O", "O", "O", "O", "O", "O", "O", "O", "O", "O", "O", "O", "O", "O", "O", "O", "O", "O", "O", "O", "O", "O", "O", "O", "O", "O", "O", "O", "O", "O", "O", "O", "Sc", "Sc", "Sc", "Sc", "Sc", "Sc", "Sc", "Sc", "Sc", "Sc", "Sc", "Sc", "Sc", "La", "La", "La", "La", "La", "La", "La", "La", "La", "La", "La", "La", "La"], "cell": [[5.629, 0.0, 0.0], [0.0, 5.629, 0.0], [0.037045, -0.774551, 48.201159]], "positions": [[1.426434, 0.663667, 47.901512], [1.40286, 1.156563, 7.507548], [1.416331, 0.874908, 15.314744], [4.094226, 0.937504, 8.082238], [4.107697, 0.655849, 15.889434], [1.58529, 3.63529, 47.926117], [1.561716, 4.128186, 7.532153], [1.575187, 3.846531, 15.339349], [4.253082, 3.909127, 8.106843], [4.266553, 3.627472, 15.914039], [0.3816, 5.398637, 1.892282], [0.395071, 5.116982, 9.699478], [0.408542, 4.835327, 17.506674], [2.386495, 2.965653, 1.758571], [2.399966, 2.683998, 9.565767], [2.413437, 2.402343, 17.372963], [1.515425, 0.909185, 4.358606], [1.528896, 0.62753, 12.165802], [1.542367, 0.345875, 19.972998], [4.697916, 1.483884, 3.780487], [4.711387, 1.202229, 11.587683], [4.724858, 0.920574, 19.394879], [0.944554, 3.863461, 4.026709], [0.958025, 3.581806, 11.833905], [0.971496, 3.300151, 19.641101], [4.127045, 4.43816, 3.44859], [4.140516, 4.156505, 11.255786], [4.153987, 3.87485, 19.062982], [5.260871, -0.051292, 5.914913], [5.274342, 5.296053, 13.722109], [3.255976, 2.381692, 6.048625], [3.269447, 2.100037, 13.855821], [3.282918, 1.818382, 21.663017], [0.0, 0.0, 0.0], [0.013471, 5.347345, 7.807196], [0.026942, 5.06569, 15.614392], [2.827971, 2.532845, 7.807196], [2.841442, 2.25119, 15.614392], [0.006735, 5.488172, 3.903598], [0.020206, 5.206517, 11.710794], [0.033677, 4.924862, 19.51799], [2.821235, 2.673672, 3.903598], [2.834706, 2.392017, 11.710794], [2.848177, 2.110362, 19.51799], [2.894588, 5.384819, 1.695738], [2.908059, 5.103164, 9.502934], [2.92153, 4.821509, 17.31013], [0.051686, 3.159334, 2.035079], [0.065157, 2.877679, 9.842275], [0.078628, 2.596024, 17.649471], [2.747883, -0.037474, 6.111457], [2.761354, 5.309871, 13.918653], [5.590785, 2.18801, 5.772116], [5.604256, 1.906355, 13.579312], [5.617727, 1.6247, 21.386508], [1.187088, 0.893503, 23.100153], [1.187088, 0.893503, 31.32519], [1.187088, 0.893503, 39.550227], [4.001588, 0.371895, 23.951943], [4.001588, 0.371895, 32.17698], [4.001588, 0.371895, 40.402017], [3.964543, 1.146446, 0.425895], [1.701502, 3.708003, 23.100153], [1.701502, 3.708003, 31.32519], [1.701502, 3.708003, 39.550227], [4.516002, 3.186395, 23.951943], [4.516002, 3.186395, 32.17698], [4.516002, 3.186395, 40.402017], [4.478957, 3.960946, 0.425895], [0.566708, 5.002284, 25.582307], [0.566708, 5.002284, 33.807344], [0.566708, -0.626716, 42.032381], [2.321882, 2.187784, 25.582307], [2.321882, 2.187784, 33.807344], [2.321882, 2.187784, 42.032381], [1.187088, 0.893503, 28.064461], [1.187088, 0.893503, 36.289498], [1.187088, 0.893503, 44.514535], [4.001588, 0.371895, 27.212671], [4.001588, 0.371895, 35.437708], [4.001588, 0.371895, 43.662745], [1.701502, 3.708003, 28.064461], [1.701502, 3.708003, 36.289498], [1.701502, 3.708003, 44.514535], [4.516002, 3.186395, 27.212671], [4.516002, 3.186395, 35.437708], [4.516002, 3.186395, 43.662745], [5.136382, 4.706614, 21.469789], [5.136382, 4.706614, 29.694826], [5.136382, 4.706614, 37.919863], [5.136382, 4.706614, 46.1449], [3.381208, 1.892114, 29.694826], [3.381208, 1.892114, 37.919863], [3.381208, 1.892114, 46.1449], [0.037045, 4.854449, 23.526048], [0.037045, 4.854449, 31.751085], [0.037045, 4.854449, 39.976122], [2.851545, 2.039949, 23.526048], [2.851545, 2.039949, 31.751085], [2.851545, 2.039949, 39.976122], [2.8145, 2.8145, 0.0], [0.037045, 4.854449, 27.638566], [0.037045, 4.854449, 35.863603], [0.037045, 4.854449, 44.08864], [2.851545, 2.039949, 27.638566], [2.851545, 2.039949, 35.863603], [2.851545, 2.039949, 44.08864], [2.912058, 4.639517, 25.582307], [2.912058, 4.639517, 33.807344], [2.912058, 4.639517, 42.032381], [5.605532, 1.825017, 25.582307], [5.605532, 1.825017, 33.807344], [5.605532, 1.825017, 42.032381], [2.791032, 5.069381, 21.469789], [2.791032, 5.069381, 29.694826], [2.791032, -0.559619, 37.919863], [2.791032, -0.559619, 46.1449], [0.097558, 2.254881, 29.694826], [0.097558, 2.254881, 37.919863], [0.097558, 2.254881, 46.1449]]}, "structure_after_relaxing_A": {"symbols": ["O", "O", "O", "O", "O", "O", "O", "O", "O", "O", "O", "O", "O", "O", "O", "O", "O", "O", "O", "O", "O", "O", "O", "O", "O", "O", "O", "O", "O", "O", "O", "O", "O", "Al", "Al", "Al", "Al", "Al", "Al", "Al", "Al", "Y", "Y", "Y", "Bi", "Bi", "Bi", "Bi", "Bi", "Bi", "Bi", "Bi", "Bi", "Bi", "Bi", "O", "O", "O", "O", "O", "O", "O", "O", "O", "O", "O", "O", "O", "O", "O", "O", "O", "O", "O", "O", "O", "O", "O", "O", "O", "O", "O", "O", "O", "O", "O", "O", "O", "O", "O", "O", "O", "O", "O", "Sc", "Sc", "Sc", "Sc", "Sc", "Sc", "Sc", "Sc", "Sc", "Sc", "Sc", "Sc", "Sc", "La", "La", "La", "La", "La", "La", "La", "La", "La", "La", "La", "La", "La"], "cell": [[5.629, 0.0, 0.0], [0.0, 5.629, 0.0], [0.037045, -0.774551, 48.201159]], "positions": [[1.301907, 0.611771, 47.71473], [1.40286, 1.156563, 7.507548], [1.486627, 0.714301, 15.314226], [4.094226, 0.937504, 8.082238], [4.326251, 0.906179, 15.885769], [1.425221, 3.560751, 47.716548], [1.561716, 4.128186, 7.532153], [1.29292, 3.577908, 15.397378], [4.253082, 3.909127, 8.106843], [4.091386, 3.846872, 15.781816], [0.448859, 5.391133, 1.86714], [0.395071, 5.116982, 9.699478], [0.103761, 4.898182, 17.472423], [2.343901, 3.074315, 1.819213], [2.399966, 2.683998, 9.565767], [2.474521, 2.223897, 17.353521], [1.524027, 0.933141, 4.357139], [1.528896, 0.62753, 12.165802], [1.48534, 0.548004, 19.94749], [4.696791, 1.501038, 3.78146], [4.711387, 1.202229, 11.587683], [4.6129, 0.943785, 19.134663], [0.913544, 3.867166, 4.058289], [0.958025, 3.581806, 11.833905], [1.054762, 3.504613, 19.563335], [4.113787, 4.498889, 3.413842], [4.140516, 4.156505, 11.255786], [4.061879, 4.078938, 19.416614], [5.259436, -0.04464, 5.912978], [5.274342, 5.296053, 13.722109], [3.256519, 2.391867, 6.05522], [3.269447, 2.100037, 13.855821], [3.403434, 1.925948, 21.622196], [0.005277, 0.033484, -0.147047], [0.013471, 5.347345, 7.807196], [0.05566, 5.059311, 15.54331], [2.827971, 2.532845, 7.807196], [2.893908, 2.415614, 15.609489], [0.020698, 5.511884, 3.901267], [0.020206, 5.206517, 11.710794], [0.03898, 5.038715, 19.541105], [2.832375, 2.704436, 3.925071], [2.834706, 2.392017, 11.710794], [2.88902, 2.27256, 19.495779], [2.968419, 5.391863, 1.667919], [2.908059, 5.103164, 9.502934], [3.431063, 5.30509, 17.506767], [0.092241, 3.205561, 2.010758], [0.065157, 2.877679, 9.842275], [0.310623, 2.663699, 17.436575], [2.755607, -0.026245, 6.114891], [2.761354, 5.309871, 13.918653], [5.602904, 2.203881, 5.7689], [5.604256, 1.906355, 13.579312], [5.70587, 1.777905, 21.443902], [1.168952, 0.989114, 23.22196], [1.187088, 0.893503, 31.32519], [1.181993, 0.884939, 39.546978], [4.023234, 0.396054, 23.984233], [4.001588, 0.371895, 32.17698], [3.994031, 0.354919, 40.399424], [4.194561, 1.221292, 0.150289], [1.836383, 3.849511, 23.241821], [1.701502, 3.708003, 31.32519], [1.703098, 3.702206, 39.551441], [4.530773, 3.25114, 24.036378], [4.516002, 3.186395, 32.17698], [4.517523, 3.168885, 40.399173], [4.270533, 4.25629, 0.233408], [0.58396, 5.029539, 25.615609], [0.566708, 5.002284, 33.807344], [0.553002, -0.643764, 42.029714], [2.340977, 2.200888, 25.640623], [2.321882, 2.187784, 33.807344], [2.318533, 2.160275, 42.013736], [1.212879, 0.900469, 28.09135], [1.187088, 0.893503, 36.289498], [1.15514, 0.877979, 44.483799], [4.035146, 0.402707, 27.25115], [4.001588, 0.371895, 35.437708], [3.970407, 0.315012, 43.687412], [1.712409, 3.718899, 28.093073], [1.701502, 3.708003, 36.289498], [1.700151, 3.681634, 44.464052], [4.531729, 3.208519, 27.249965], [4.516002, 3.186395, 35.437708], [4.514105, 3.14509, 43.67392], [5.283715, 5.206312, 21.478907], [5.143257, 4.716814, 29.710517], [5.136382, 4.706614, 37.919863], [5.187596, 4.716376, 46.165158], [3.392246, 1.902753, 29.717059], [3.381208, 1.892114, 37.919863], [3.328973, 1.944149, 46.081342], [0.085978, 4.830563, 23.590742], [0.037045, 4.854449, 31.751085], [0.032415, 4.84316, 39.973876], [2.87613, 2.087504, 23.618953], [2.851545, 2.039949, 31.751085], [2.850803, 2.027496, 39.966986], [2.806683, 2.717477, -0.136267], [0.054255, 4.868961, 27.670706], [0.037045, 4.854449, 35.863603], [0.030568, 4.816373, 44.094821], [2.870438, 2.058522, 27.674353], [2.851545, 2.039949, 35.863603], [2.830392, 1.99473, 44.054842], [2.939129, 4.668804, 25.624528], [2.912058, 4.639517, 33.807344], [2.89894, 4.612692, 42.024244], [5.626789, 1.83481, 25.623714], [5.605532, 1.825017, 33.807344], [5.601456, 1.799869, 42.030355], [2.879391, 5.049719, 21.561587], [2.801245, 5.07889, 29.713669], [2.791032, -0.559619, 37.919863], [2.809051, -0.697378, 46.121294], [0.104325, 2.263219, 29.705879], [0.097558, 2.254881, 37.919863], [0.072186, 2.156996, 46.145705]]}}, "run_times": ["r²SCAN relaxation of a strained layer in the DFT code, 4 runs (20 atoms): 25 to 51 s each on 16 vCPUs (AMD EPYC).", "r²SCAN bands and permittivity of a strained layer in the DFT code, 2 runs (20 atoms): 57 to 99 s each on 16 vCPUs (AMD EPYC).", "r²SCAN, HSE06, dielectric-dependent hybrid and spin–orbit levels of a strained layer in the DFT code, 2 runs (20 atoms): 106 to 131 s each on 16 vCPUs (AMD EPYC).", "r²SCAN relaxation of the superlattice (120 atoms): 246 s on 16 vCPUs (AMD EPYC)."]}